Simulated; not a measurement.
{"formula": "AgCrZrS4", "space_group": "Imma", "property": "lattice thermal conductivity", "of": {"temperature_K": 300}, "method": {"name": "the phonons' Boltzmann equation with three-phonon, four-phonon and isotope scattering but none by spins, and wave-like tunnelling between branches, on forces from r²SCAN", "program": "The DFT code, phono3py 4.13 and FourPhonon 1.3, with our own scripts for the force constants", "known_error": "In our test of r²SCAN near 300 K on 44 crystals that are bonded in three dimensions, it lay typically 13% above single crystals' measured values and 50% above polycrystals', and one in ten was off by a factor of 2. None of those was a metal or a magnet, or held hydrogen."}, "notes": ["The crystal is taken as perfectly ordered, and any mixing of its elements on one kind of site, as in a solid solution, would usually lower the conductivity, and greatly if their masses differ widely.", "The conductivity is a mean over directions, for the perfect lattice as it is at 0 K, whether or not that survives to this temperature.", "The force constants were fitted to the forces in 50 randomly displaced supercells, with Born charges found by perturbation theory with PBEsol+U, on the crystal as relaxed in that, with a U of 2.8 eV on Cr.", "The forces are those of the antiferromagnetic state that was calculated, at 0 K. Heat that the spins carry is left out, and so is their scattering of phonons. That scattering would lower the lattice's part, above all where the spins are disordered. In our test at 300 K, MnF₂, MnO and MnTe, and NiO and Fe₂O₃ with a U, came out at 0.7 to 1.4 times their measured conductivities, but Cr₂O₃ at 3.4 times.", "The strongest bonds set the cubic forces' share, which says little of a loosely held atom.", "The carriers' medians are weighted by the heat that each mode carries, and that of the free path needn't be the product of the other two. These medians follow whichever modes still carry the heat, so more scattering can raise them.", "Branches are counted from the lowest at each wavevector.", "The phonons' mesh has 630 wavevectors, and a listed mode's share of the heat is that of all its equivalent wavevectors together. The modes nearest Γ also stand for the longer waves that the mesh misses, so their shares, and those of the lowest frequencies, depend on the mesh.", "Tunnelling between branches is in the conductivity, and is left out of the shares of the heat and of the medians.", "An element's sites are numbered in the order in which the structure lists them.", "The heat capacity and the diffusivity too are the vibrations' alone.", "Wavevectors q are in the reciprocal axes of the conventional cell.", "The remaining notes are on the crystal's structure and ground state.", "r²SCAN can choose the wrong magnetic order, or give one to a crystal that really has none."], "caution": "The crystal's structure or ground state is in some doubt; see the notes after the results.", "values": {"conductivity_W_per_m_K": 2.3, "conductivity_by_axis_W_per_m_K": {"a": 2.5, "b": 2.7, "c": 1.6}, "isotopically_pure_conductivity_W_per_m_K": 2.3, "conductivity_in_100_nm_grains_W_per_m_K": 1.6, "conductivity_by_axis_within_one_100_nm_grain_W_per_m_K": {"a": 1.8, "b": 2.1, "c": 1.0}, "frequency_below_which_heat_is_carried_in_100_nm_grains_cm-1": {"50%": 51, "90%": 189}, "percent_of_heat_by_the_lowest_three_branches_in_100_nm_grains": 52, "lattice_thermal_diffusivity_mm2_per_s": 1.2, "isochoric_heat_capacity_MJ_per_m3_K": 1.83, "heat_carriers": {"median_free_path_nm": 21, "median_speed_km_per_s": 2.2, "median_lifetime_ps": 11, "percent_of_heat_capacity_that_carries_half_the_heat": 0.86}, "frequency_below_which_heat_is_carried_cm-1": {"50%": 39, "90%": 149}, "percent_of_heat_by_frequency_cm-1": {"0 to 25": 27, "25 to 50": 37, "50 to 75": 5, "75 to 100": 8, "100 to 125": 7, "125 to 150": 6, "150 to 175": 2, "175 to 200": 2, "200 to 225": 2, "over 225": 4}, "percent_of_heat_by_branch": {"1": 23, "2": 28, "3": 15, "4": 1, "5": 2, "6": 1, "7 to 42": 31}, "modes_that_carry_the_most_heat": [{"branch": 2, "at": "q = (1/9, 0, 0)", "equivalent_wavevectors": 2, "frequency_cm-1": 14, "speed_km_per_s": 2.7, "lifetime_ps": 170, "percent_of_heat": 4.0}, {"branch": 3, "at": "q = (0, 1/7, 0)", "equivalent_wavevectors": 2, "frequency_cm-1": 35, "speed_km_per_s": 5.2, "lifetime_ps": 27, "percent_of_heat": 3.2}, {"branch": 3, "at": "q = (1/9, 1/7, 0)", "equivalent_wavevectors": 4, "frequency_cm-1": 40, "speed_km_per_s": 4.8, "lifetime_ps": 19, "percent_of_heat": 3.0}, {"branch": 3, "at": "q = (0, 0, 1/5)", "equivalent_wavevectors": 2, "frequency_cm-1": 30, "speed_km_per_s": 4.5, "lifetime_ps": 31, "percent_of_heat": 2.8}, {"branch": 3, "at": "q = (1/9, 0, 0)", "equivalent_wavevectors": 2, "frequency_cm-1": 25, "speed_km_per_s": 4.7, "lifetime_ps": 37, "percent_of_heat": 2.7}, {"branch": 2, "at": "q = (0, 0, 1/5)", "equivalent_wavevectors": 2, "frequency_cm-1": 17, "speed_km_per_s": 2.5, "lifetime_ps": 84, "percent_of_heat": 2.4}, {"branch": 2, "at": "q = (0, 1/7, 0)", "equivalent_wavevectors": 2, "frequency_cm-1": 16, "speed_km_per_s": 2.5, "lifetime_ps": 79, "percent_of_heat": 2.1}, {"branch": 2, "at": "q = (1/9, 1/7, 0)", "equivalent_wavevectors": 4, "frequency_cm-1": 21, "speed_km_per_s": 2.6, "lifetime_ps": 42, "percent_of_heat": 2.0}], "heat_capacity_weighted_anharmonic_linewidth_percent_of_frequency": 3.2, "cubic_forces_at_classical_thermal_displacements_percent_of_harmonic": 19, "four_phonon_percent_of_heat_carrying_phonons_scattering": 11, "tunnelling_percent_of_conductivity": 9}, "structure": {"cell": {"a": 7.368, "b": 7.526, "c": 10.385}, "sites": [["Ag", "4e", 0, 0.25, 0.6387], ["Cr", "4c", 0.25, 0.25, 0.25], ["Zr", "4a", 0, 0, 0], ["S", "8h", 0, 0.0365, 0.2457], ["S", "8i", 0.2371, 0.25, 0.0137]], "relaxed_in": "r²SCAN", "starting_structure": "a calculated one from the Materials Project"}, "ground_state": {"method": "r²SCAN", "program": "dft", "energy_above_hull_meV_per_atom": 6, "magnetic_order": "antiferromagnetic"}, "notes_on_the_results": {"notes": ["The conductivity would be 15% higher without four-phonon scattering, and 1% lower in the relaxation-time approximation.", "Our own correction for the longest sound waves, which phono3py's mesh samples poorly, gives 13% of the conductivity.", "The grains' walls are taken to scatter every phonon. The conductivity in grains includes 0.21 W/(m K) of tunnelling, which was calculated again with the walls' scattering added to the modes' widths. The values by axis within one grain include tunnelling.", "Tunnelling isn't calculated again for the mean values without four-phonon scattering and with one isotope of each element, but is held at 0.21 W/(m K).", "By the fitted force constants, the lowest optical mode at Γ is 51 cm⁻¹, moving the atoms mostly along a, with 86% of its kinetic energy on Zr and 13% on S (13% on S2); and the lowest mode of the waves that double the cell, at the zone-boundary point q = (0, 0, 1), is 21 cm⁻¹, moving the atoms mostly along b, with 67% of its kinetic energy on Zr and 26% on S (21% on S2). Under 40 cm⁻¹ the fit can be off by tens of cm⁻¹, and can hide a weak instability. A mode can be low because its atoms are heavy, so these shares needn't show which atom is held most loosely.", "A separate calculation of its harmonic spectrum, by frozen waves, found no imaginary mode at its own wavevectors.", "The remaining notes are on the crystal's structure and ground state.", "The crystal's relaxation began in space group Ima2 with 14 atoms in the primitive cell, and ended within 0.03 Å of the higher symmetry of space group Imma.", "Learned potentials relaxed some other structures of this formula and put them higher, and DFT didn't calculate them, so one may still be lower.", "Without a U, the gap in r²SCAN of a compound with moments on an open d shell can be several times too narrow."]}, "run_times": {"this_property": ["Drawing of randomly displaced supercells: 2 s on 4 vCPUs (AMD EPYC).", "r²SCAN single point, 54 runs (spin-polarised): from 34 s (112 atoms, 4 k-points) to 6.3 min (140 atoms, 2×2×2 k-mesh) on 16 vCPUs, summing to 77 min.", "PBEsol+U single point (28 atoms, 3×3×3 k-mesh, spin-polarised): 34 s on 4 vCPUs (Intel Xeon).", "PBEsol+U single point, 2 runs (28 atoms, spin-polarised): 32 s (72 k-points) and 36 s (96 k-points) on 16 vCPUs (Intel Xeon).", "PBEsol+U relaxation (28 atoms, 36 k-points, spin-polarised, 7 steps): 22 s on 16 vCPUs (Intel Xeon).", "PBEsol+U single point with band energies, 2 runs (28 atoms, 72 k-points, spin-polarised): 27 s (bands at 4 k-points) and 55 s (bands at 72 k-points) on 16 vCPUs (Intel Xeon).", "PBEsol+U DFPT permittivity and Born charges with their ground state (28 atoms, 72 k-points, 245-point k-mesh for the density and further k-points of its own for the field's response, spin-polarised): 6.4 min on 32 vCPUs (Intel Xeon).", "phono3py and FourPhonon, phonon Boltzmann transport with three-phonon scattering and randomly sampled four-phonon processes, after a fit of force constants to given forces (14 atoms, 630 three-phonon q-points): 3.8 min on 16 vCPUs (Intel Xeon).", "Together these used 26 vCPU-hours."]}}